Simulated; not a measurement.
{"formula": "CsLiSO3·2H2O", "space_group": "Cm", "property": "electric field gradients and quadrupole couplings", "method": {"name": "r²SCAN", "program": "dft", "known_error": "In our tests on 74 crystals, 83 quadrupole couplings of various elements lay typically 10% from the measured ones, and within 25% four times in five, though small ones can be far off."}, "notes": ["The gradients are for atoms at rest. Vzz is the tensor's principal value of largest size. A coupling is the size of eQVzz/h, for the isotope's tabulated quadrupole moment Q (Stone, IAEA, INDC(NDS)-0833, 2021). A site's number counts its element's sites in the structure's order.", "Our tests had no ²H. Where water or a CH₃, NH₃ or NH₄ group turns, a measured coupling is an average, and can be far smaller.", "The remaining notes are on the crystal's structure and ground state.", "The gap in r²SCAN is typically 20 to 30% too narrow, by our tests."], "caution": "Some of these results are doubtful; see the notes after them.", "structure": {"cell": {"a": 11.914, "b": 5.655, "c": 4.766, "beta": 108.67}, "sites": [["Cs", "2a", 0, 0, 0], ["Li", "2a", 0.3216, 0, 0.3788], ["H", "2a", 0.5413, 0, 0.4515], ["H", "2a", 0.5417, 0, 0.7859], ["H", "4b", 0.2363, 0.1347, 0.7816], ["S", "2a", 0.7405, 0, 0.2804], ["O", "2a", 0.2247, 0, 0.6454], ["O", "2a", 0.4903, 0, 0.5781], ["O", "2a", 0.6044, 0, 0.1691], ["O", "4b", 0.2763, 0.2841, 0.1341]], "relaxed_in": "r²SCAN", "starting_structure": "a measured one from the Crystallography Open Database"}, "values": {"sites": {"Cs": {"Vzz_1e21_V_per_m2": 7.92, "asymmetry": 0.1, "isotope": "133Cs", "quadrupole_coupling_size_MHz": 0.657, "highest_NQR_line_MHz": 0.141}, "Li": {"Vzz_1e21_V_per_m2": 0.064, "asymmetry": 0.27, "Vzz_axis": "at 87° to its shortest bond (to O)", "isotope": "7Li", "quadrupole_coupling_size_MHz": 0.062, "highest_NQR_line_MHz": 0.031}, "H1": {"Vzz_1e21_V_per_m2": 3.24, "asymmetry": 0.13, "isotope": "2H", "quadrupole_coupling_size_MHz": 0.224, "highest_NQR_line_MHz": 0.176}, "H2": {"Vzz_1e21_V_per_m2": 3.23, "asymmetry": 0.11, "isotope": "2H", "quadrupole_coupling_size_MHz": 0.223, "highest_NQR_line_MHz": 0.173}, "H3": {"Vzz_1e21_V_per_m2": 3.42, "asymmetry": 0.12, "isotope": "2H", "quadrupole_coupling_size_MHz": 0.236, "highest_NQR_line_MHz": 0.184}, "S": {"Vzz_1e21_V_per_m2": -19.9, "asymmetry": 0.02, "isotope": "33S", "quadrupole_coupling_size_MHz": 33.5, "highest_NQR_line_MHz": 16.7}, "O1": {"Vzz_1e21_V_per_m2": -12.8, "asymmetry": 0.86, "isotope": "17O", "quadrupole_coupling_size_MHz": 7.94, "highest_NQR_line_MHz": 2.15}, "O2": {"Vzz_1e21_V_per_m2": -12.7, "asymmetry": 0.86, "isotope": "17O", "quadrupole_coupling_size_MHz": 7.86, "highest_NQR_line_MHz": 2.13}, "O3": {"Vzz_1e21_V_per_m2": 12.0, "asymmetry": 0.2, "isotope": "17O", "quadrupole_coupling_size_MHz": 7.44, "highest_NQR_line_MHz": 2.21}, "O4": {"Vzz_1e21_V_per_m2": 12.5, "asymmetry": 0.01, "isotope": "17O", "quadrupole_coupling_size_MHz": 7.75, "highest_NQR_line_MHz": 2.32}}}, "ground_state": {"method": "r²SCAN", "program": "dft", "energy_above_hull_meV_per_atom": 45, "magnetic_order": "none"}, "notes_on_the_results": {"notes": ["Where the asymmetry is near 1, Vzz's sign and axis say little."]}, "run_times": {"this_property": ["r²SCAN single point with electric field gradients (12 atoms, 256 k-points): 19 s on 4 vCPUs (AMD EPYC)."]}}